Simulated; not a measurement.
{"formula": "Li4Ta3NbO12", "space_group": "R3", "property": "point defect", "of": {"defect": "W on Nb's site"}, "method": {"name": "HSE06 supercell at one k-point, with the atoms held where r²SCAN left them after a search in PBEsol, and corrected for its size", "program": "VASP 6.6.1, with our DFT code for the band gap and the permittivities, and pydefect 0.10.1 for the correction", "known_error": "Twenty donors' levels were 0.13 eV from measured ones on average, but the eight deeper than 0.1 eV were 0.3 off and the worst 1.2."}, "notes": ["Charges from +1 to −3 were calculated, in a supercell of 80 atoms whose images lie 10.3 Å apart. There, at one mean-value k-point, away from Γ, VASP relaxed 15 defect structures with PBEsol, and then, with r²SCAN, the best at each charge that the defect held. A relaxation stops, often at its first step in the second functional, once it is predicted to gain under 4 meV more in the first or 8 meV in the second, and that gain is counted. One that runs out of steps may have up to 50 meV left. The size correction (after Kumagai and Oba) uses a static permittivity of 32 to 41 by axis.", "Where W has a partly filled d or f shell, its levels are less sure, since its structures and spins are r²SCAN's, and a hybrid too can misplace such a shell.", "Each charge's spin was chosen in PBEsol, at a k-point that splits degenerate levels, so a higher one may be the true one. Only the nearest neighbours are listed, so longer bonds may be left out.", "The remaining notes are on the crystal's structure and ground state.", "In a wide-gap oxide of Ti, V, Nb, Ta, Mo or W, the gap in r²SCAN is typically 0 to 15% below the measured edge of absorption, by our tests."], "caution": "Some of these results are doubtful; see the notes after them.", "structure": {"cell": {"a": 5.136, "c": 27.638}, "sites": [["Li", "3a", 0, 0, 0], ["Li", "3a", 0, 0, 0.2489], ["Li", "3a", 0, 0, 0.4987], ["Li", "3a", 0, 0, 0.7482], ["Ta", "3a", 0, 0, 0.1405], ["Ta", "3a", 0, 0, 0.3905], ["Ta", "3a", 0, 0, 0.8904], ["Nb", "3a", 0, 0, 0.6402], ["O", "9b", 0.0459, 0.7025, 0.3567], ["O", "9b", 0.0469, 0.3439, 0.1067], ["O", "9b", 0.0469, 0.3436, 0.6066], ["O", "9b", 0.0471, 0.703, 0.8567]], "relaxed_in": "r²SCAN", "starting_structure": "an ordered model of a disordered alloy, made by putting other elements into a structure from the Materials Project or the Crystallography Open Database and relaxing it with the learned potential PET-OMat"}, "values": {"host_band_gap_eV": 5.18, "stable_charges": [1, 0, -1], "transition_levels": [{"charges": "+1/0", "above_valence_band_eV": 4.04, "below_conduction_band_eV": 1.15}, {"charges": "0/-1", "above_valence_band_eV": 4.39, "below_conduction_band_eV": 0.79}]}, "ground_state": {"method": "r²SCAN", "program": "our DFT code", "energy_above_hull_meV_per_atom": 1, "magnetic_order": "none"}, "notes_on_the_results": {"notes": ["VASP then ran HSE06 on three of the defect's structures and on the perfect cell, with the atoms held. Those are the states that were stable in r²SCAN or might become so, and the hybrid hasn't tested any other charge. The valence-band top is the perfect cell's highest level, moved by r²SCAN's step from its k-point to the true top, and the gap of 5.2 eV is HSE06's by our DFT code. These values leave out spin–orbit coupling, which narrows the ground state's gap by 0.08 eV.", "As the Fermi level rises through the gap, the defect's charge goes from +1 to 0, then −1. (+1/0) lies 4.04 eV above the valence-band top and 1.15 eV below the conduction-band bottom. (0/−1) lies 4.39 eV above the valence-band top and 0.79 eV below the conduction-band bottom.", "Counting from the valence-band top, the study from r²SCAN's energies, in the same gap, has (+1/0) at 4.18 eV; (0/−1) at 4.44 eV.", "At a charge of +1, it has 6 O at 1.83 to 2.02 Å, where Nb had 6 O at 1.90 to 2.09 Å. At a charge of 0, with one unpaired electron and 78% of the atoms' spin on one W, it has 6 O at 1.85 to 2.02 Å, where Nb had 6 O at 1.90 to 2.09 Å. At a charge of −1, with two unpaired electrons and 81% of the atoms' spin on one W, it has 6 O at 1.95 to 2.04 Å, where Nb had 6 O at 1.90 to 2.09 Å.", "At a charge of −1, HSE06 leaves a force of 0.7 eV/Å, net of any in the perfect cell, on an atom, so that state might gain up to some tenths of an eV by relaxing.", "In the study in r²SCAN, the last electron at a charge of −1 is bound hardly more deeply, if at all, than one that traps itself in the perfect crystal, which gains 0.65 eV with its self-interaction avoided. So it may belong or pass to the host, and that charge may not be stable. In such a compound of Nb and Ta, HSE06's gap may be too wide as well as too narrow, and the levels' depths err with it."]}, "run_times": {"this_property": ["Our DFT code, r²SCAN single point (20 atoms, 49 k-points): 9 s on 4 vCPUs (AMD EPYC).", "Our DFT code, HSE06 single point with band energies (20 atoms, 32 k-points, bands at 4 k-points): 54 s on 16 vCPUs (AMD EPYC).", "Our DFT code, r²SCAN single point with band energies (20 atoms, 108 k-points, bands at 4 k-points): 15 s on 4 vCPUs (AMD EPYC).", "Our DFT code, r²SCAN DFPT Γ-point phonons, permittivity and Born charges with their ground state (20 atoms, 49 k-points, 49-point k-mesh for the density and further k-points of its own for the field's response): 32 s on 16 vCPUs (AMD EPYC).", "pydefect, finite-size charge corrections, 17 runs: 2 to 3 s each on 4 vCPUs, summing to 38 s.", "Its runs, timed or not, include those on the perfect crystal, and the semilocal search for the defect's structures."]}}